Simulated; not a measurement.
{"film": "amorphous In₂O₃", "defect": "two H in an oxygen vacancy", "series": "Pairs of H in oxygen vacancies in amorphous In₂O₃, from site to site", "method": "Plane-wave PAW DFT in our DFT code, at the one k-point (¼, ¼, ¼) and at the film's own fixed lattice. r²SCAN found the structures, with the middle of a smooth cutoff at 330 eV in the searches and then at 540 eV. HSE06, DD-PBE0 and HISS are single points at those structures, at 510 eV. DD-PBE0 has 1/ε∞ = 0.243 of exact exchange, by the film's calculated ε∞, and HISS is a double range-separated hybrid. An even number of electrons was relaxed without spin, and then tested for a lower magnetic state in r²SCAN, but in the hybrids only at saddles with a narrow gap. \"HSE06, relaxed\" is no single point, but has each structure converged again in HSE06. At each charge DFT relaxed starting structures about the site, and for a full shell that stayed there a learned potential proposed more. The lowest form at the site was taken, which needn't be the lowest in the cell. Where hops were searched, it then settled, step by step, into any lower minimum that it reaches with its electrons kept, either over less than 0.2 eV or, if that minimum is no hop away, by a way no higher than its lowest hop. Values are for the settled form unless they say otherwise. At charge 0 only forms with both H on metals were searched, and others may lie lower. At +2, which was searched less widely, the pair is H₂, or one H on metal with a hydroxyl near it. A formation energy has the Fermi level at the conduction edge, counts O from ½O₂ and H from ½H₂ at rest, and has Kumagai and Oba's correction for a charge's images. A level (q/q′) is the Fermi level at which those charges tie. Levels are counted from the same method's conduction edge in the perfect cell, with its atoms at rest, so a negative one is in the gap and a positive one in the band. That edge is at Γ, from a 2×2×2 mesh. Electrons that spread over more than a quarter of the atoms are the band's, and give no value. Atoms' shares and charges, lengths and harmonic wavenumbers are r²SCAN's. A free energy adds the ideal gas and three modes for each atom that comes or goes, and no other change in the film's vibrations or edges. To see whether the glass itself had relaxed, each full shell's form was undone, with any missing O put back in the best of up to 25 holes. A form one hop away wasn't, and may include such a gain. It's the end of one of the lowest few hops, and others may end lower. In, Ga and Zn count as bonded to O within 2.65, 2.35 and 2.5 Å, and to H within 2.45, 2.2 and 2.25. A bond to O is broken or made if it passes that by 0.15 Å on both sides. Coordinates are in Å from the O, the vacant site, the H or the middle of two H.", "film's_making": "The film is modelled by 7 cubic, periodic and stoichiometric cells of 180 atoms, with no surface and no hydrogen of their own. A learned potential cooled each from a melt, at 30 K/ps from 1,900 to 700 K, at no pressure. Most compositions were cooled more slowly, but those like this one then tend to crystallise. 5 more of this film's cells were dropped for beginning to crystallise. r²SCAN relaxed the cells to zero pressure, though a cube keeps a shear stress of about 1 GPa, and aged them: it put a vacancy (neutral, and +2) or a proton at each O, or a hydride beside each metal atom, relaxed, undid that and relaxed again, and kept any form that was over 0.04 eV lower with no O–O or metal–metal bond. A wider search can still find lower ones. A sputtered or ALD film isn't made so, and its structure may differ.", "known_errors": "At 34 sites r²SCAN's search was repeated with twice the effort and another seed. Of their 60 forms, 49 kept their energy within 0.05 eV. Seven came out lower, by up to 0.4 eV (about 30% of r²SCAN's gap), and four higher, by up to 0.75. Forms in five compositions were relaxed again in cells eight times as large, in r²SCAN at the lower cutoff and with no new search. Some bare vacancies then gave their electrons to the band, and fell by 0.4 to 1.5 eV (30% of r²SCAN's gap or more), so the small cell can hold forms that a film wouldn't. They were all three neutral ones whose filled level lay within 0.3 eV of the conduction edge, three of 13 from there to 0.7, and seven of nine at +1 within 0.6, but none of 13 deeper forms. With electrons kept at the defect, 39 levels moved by 0.05 eV (root mean square; 4% of that gap), and 81 formation energies by 0.06, but 20 others, in which more than five atoms move over 0.5 Å, by 0.18 (15%). At the same structures, 16 r²SCAN levels differed in VASP by 0.04 eV, and 40 formation energies by 0.07 (root mean squares; 3 and 5% of the gap). From each method's conduction edge, 29 levels lay on average 0.57 eV higher in r²SCAN than in the RPA with G₀W₀'s edge, and 0.40 higher in HSE06 (19 and 14% of G₀W₀'s gap). DD-PBE0's and HISS's differed from the RPA's by 2 and 5% of it (root mean squares), though their gaps are 17% wider.", "lab_check": "We found no measured thermodynamic level or formation energy of this defect in an amorphous film, so those and their trends with composition are unchecked. HSE06's gap of amorphous InGaZnO₄ is 21% under measured ones, and DD-PBE0's and HISS's are 8 to 9% over.", "cell": {"atoms": "In72 O108", "side_Å": 13.55, "film's_density_g/cm³": 6.77}, "site": "cell 2, site 152 (In4), an O that was chosen at random, apart from its cell's others", "that_O_in_the_perfect_film": {"its_metals_(and_how_many_O_each_has)": "In at 2.12 Å (6 O), In at 2.15 Å (5 O), In at 2.17 Å (5 O), In at 2.47 Å (5 O)", "Bader_charge_e": -1.29, "electron's_potential_energy_over_the_mean_at_O_eV": -0.19, "atoms_within_3.5_Å_xyz": "O 0.00 0.00 0.00; In 0.69 -1.95 0.46; In 1.27 1.74 0.08; In -1.09 -0.58 -1.78; In -1.23 0.87 1.96; O -2.53 -0.29 0.95; O 0.62 1.70 2.16; O 2.20 -1.61 -1.12; O -0.72 -2.67 -1.49; O -0.79 -2.51 1.81; O -2.15 1.17 -2.09; O -0.27 3.21 -0.09; O 0.40 -0.39 -3.20; O 1.96 1.84 -1.87; O 3.21 1.11 0.62; O 2.49 -1.79 1.68"}, "cell's_gap_eV": {"r²SCAN": 1.09, "HSE06": 2.04, "DD-PBE0": 2.66, "HISS": 2.96, "HSE06, relaxed": 2.1}, "calculated_static_permittivity_in_the_correction": 15.9, "charges": [{"charge": "+2", "starting_structures": "31, of which 1 went to another place or bonding", "hydrogen_is": "one H on metal and a hydroxyl", "hydrogen": [{"nearest_O_Å": 2.644, "its_metals": "In at 1.94 Å (4 O), In at 1.96 Å (5 O)", "other_H_Å": 2.948, "Bader_charge_e": -0.46}, {"nearest_O_Å": 0.98, "next_O_Å": 2.02, "between_those_O_Å": 2.73, "nearest_O's_metals": "In at 2.22 Å (4 O), In at 2.28 Å (5 O), In at 2.47 Å (6 O)", "other_H_Å": 2.948, "Bader_charge_e": 0.59}], "from_the_chosen_site_Å": 1.57, "film's_change": {"furthest_move": "In by 0.65 Å", "move_over_0.5_Å": "1 In", "bonds_made": "2 In–O"}, "atoms_within_3.5_Å_xyz": "H -0.29 -0.85 1.17; H 0.29 0.85 -1.17; O 1.10 1.11 -0.68; In 0.57 0.86 1.46; O -0.16 -0.95 -1.95; In 1.93 -1.04 -1.55; In -2.02 -1.57 -1.10; O -0.87 2.37 1.21; O -2.74 0.35 -0.88; O 1.56 -2.44 0.07; O 2.56 0.39 1.77; In 0.00 -2.75 1.57; In -2.57 2.36 -0.17", "H's_wavenumbers_cm⁻¹": [3498, 1307, 1037, 797, 752, 685], "formation_energy_eV": {"r²SCAN": 1.27, "HSE06": 1.35, "DD-PBE0": 1.91, "HISS": 2.34, "HSE06, relaxed": 1.39}, "of_which_the_images'_correction_in_r²SCAN_eV": 0.33, "to_add_for_a_free_energy_eV": {"for its H, against 0.05 bar of H₂": {"100 °C": 0.73}, "note": "Those two gases can't be in equilibrium together. In H₂, water sets a far lower potential for O, which wasn't calculated."}}, {"charge": "+1", "starting_structures": "2, of which 1 trapped their charge elsewhere in the film and 1 gave electrons to the conduction band", "no_form": "r²SCAN found none here, and the hybrids weren't tried."}, {"charge": "0", "starting_structures": "39, of which 7 went to another place or bonding", "hydrogen_is": "two H on metals", "hydrogen": [{"nearest_O_Å": 2.617, "its_metals": "In at 1.84 Å (5 O), In at 2.20 Å (3 O)", "other_H_Å": 2.739, "Bader_charge_e": -0.46}, {"nearest_O_Å": 2.602, "its_metals": "In at 1.78 Å (3 O), In at 2.10 Å (4 O)", "other_H_Å": 2.739, "Bader_charge_e": -0.41}], "from_the_chosen_site_Å": 1.55, "film's_change": {"furthest_move": "O by 1.27 Å", "move_over_0.5_Å": "4 O and 4 In", "bonds_broken": "6 In–O", "bonds_made": "8 In–O"}, "atoms_within_3.5_Å_xyz": "H 0.19 -0.26 -1.33; H -0.19 0.26 1.33; In -1.12 0.94 -0.02; In 0.43 -2.07 -1.18; O -2.38 -0.45 -0.86; O 1.64 2.00 0.69; O -0.94 -2.66 0.25; O -0.53 2.61 -1.29; O 2.29 -2.10 0.11; In 1.84 2.27 -1.37; In -0.92 -0.32 3.21; O -2.68 -0.52 2.15", "H's_wavenumbers_cm⁻¹": [1559, 1356, 878, 795, 619, 478], "formation_energy_eV": {"r²SCAN": 3.56, "HSE06": 3.54, "DD-PBE0": 3.53, "HISS": 3.91}, "to_add_for_a_free_energy_eV": {"note": "Those two gases can't be in equilibrium together. In H₂, water sets a far lower potential for O, which wasn't calculated."}}], "level_(+2/0)_from_the_conduction_edge_eV": {"r²SCAN": 1.14, "HSE06": 1.09, "DD-PBE0": 0.81, "HISS": 0.79}, "stable_charge_at_the_conduction_edge,_before_any_hop": {"r²SCAN": "+2", "HSE06": "+2", "DD-PBE0": "+2", "HISS": "+2"}, "those_methods_agree_on_it": true, "formation_energy_of_this_site's_vacancy_with_no_H,_before_any_settling_elsewhere,_by_charge_eV": {"+2": {"r²SCAN": 2.24, "HSE06": 2.29, "DD-PBE0": 2.86, "HISS": 3.4, "HSE06, relaxed": 2.33}, "0": {"r²SCAN": 3.32, "HSE06": 3.08, "DD-PBE0": 3.09, "HISS": 3.58, "HSE06, relaxed": 3.06}}, "energy_of_filling_it_from_H₂,_for_each_H,_with_electrons_at_the_conduction_edge_eV": {"from charge 0 to 0": {"r²SCAN": 0.12, "HSE06": 0.23, "DD-PBE0": 0.22, "HISS": 0.17}, "from charge +2 to 0": {"r²SCAN": 0.66, "HSE06": 0.62, "DD-PBE0": 0.33, "HISS": 0.26}}, "repeats": [{"method": "Exact exchange with RPA correlation in our DFT code, on r²SCAN's orbitals, with a screening cutoff of 200 eV and at the same k-point and structures. The program warns of so coarse a mesh, but in one InGaZnO₄ cell a 2×2×2 one moved a level and two barriers by under 0.01 eV (about 1% of a barrier). The gap and the edge are G₀W₀'s, on r²SCAN, with a 2×2×2 mesh and a screening cutoff of 100 eV, and the images' correction is r²SCAN's.", "cell's_gap_eV": 2.23, "level_(+2/0)_from_the_conduction_edge_eV": 0.7}], "notes": ["At charge 0, relaxing in HSE06 led to another structure, with a move of 1.1 Å, so that has no value."], "note_on_the_runs": "A run of rough relaxations has up to four, with the time of all and the steps of the longest.", "run_times": ["rough r²SCAN relaxations of a search, in our DFT code, 30 runs (180 to 181 atoms): 54 to 927 s each on 8 vCPUs (AMD EPYC, Intel Xeon).", "relaxations with a learned potential, and not DFT, 2 runs (181 atoms): 7 to 9 s each on one shared H100.", "r²SCAN relaxation and single point, in our DFT code, 3 runs (180 to 181 atoms): 180 to 354 s each on 8 vCPUs (AMD EPYC).", "single points in HSE06, DD-PBE0, HISS, with the search for lower states, in our DFT code, 3 runs (180 to 181 atoms): 42 to 59 s each on one H200.", "HSE06 relaxation and single point, in our DFT code, 3 runs (180 to 181 atoms): 24 to 25 s each on one H200.", "r²SCAN force constants by finite differences, in our DFT code, 3 runs (180 to 181 atoms): 327 to 802 s each on 8 vCPUs (AMD EPYC).", "the molecule O₂ in each method, in our DFT code (2 atoms): 53 s on one H200.", "the molecule H₂ in each method, in our DFT code (2 atoms): 69 s on one H200.", "single point with r²SCAN, then GW, in our DFT code (180 atoms): 42 s on one H200.", "single point with r²SCAN, then the RPA, in our DFT code, 2 runs (181 atoms): 117 to 122 s each on one H200.", "single points in r²SCAN, HSE06, DD-PBE0, HISS, with the search for lower states, in our DFT code (180 atoms): 145 s on one H200.", "single points in HSE06, with the search for lower states, in our DFT code (180 atoms): 43 s on one H200."]}